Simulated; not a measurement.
{"material": "amorphous Hf₀.₅Ti₀.₅O₁.₄₅N₀.₃₆ on Si", "family": "amorphous insulators on silicon, germanium and other cubic channels", "design": {"channel": "Si", "host": "Hf", "guest": "Ti", "share": 0.5, "nitrogen": 0.2}, "what": "one cell of amorphous Hf₀.₅Ti₀.₅O₁.₄₅N₀.₃₆", "formula": "Hf19Ti19N14O55", "method": "Quenched from the melt with the learned potential PET-MAD, which also gave the vibrations, and relaxed with its cell in r²SCAN (our DFT code). The gap with vibrations is from one snapshot, so its difference from the gap at rest is noisy. A gap is at Γ. It passes over one filled level for every 20 anions, and up to as many empty ones that are spread over fewer than ten atoms. The optical permittivity is from r²SCAN in VASP.", "check_against_measurements": {"summary": "This method failed its check, against internal photoemission from one group on 12 channels and photoemission from seven groups on silicon. Between channels, a change in the insulator's conduction edge over the channel's valence edge was 0.68 eV off (root mean square), where 0.5 was allowed and predicting no change gives 0.70. A change of insulator was 0.69 eV off for electrons, against 0.64, and 0.87 for holes, against 0.92. Without silica, both were about twice as far off as predicting no change. Against internal photoemission, the conduction edges of insulators other than silica lay 0.5 eV too low on silicon, on average, and 0.5 eV too high on germanium. Barriers for holes were 0.7 eV too high on average, and Al₂O₃'s and HfO₂'s on silicon 0.9 to 2.3 eV too high. Nine of the alloy channels weren't compared, SiGe among them. The channel's gap, which the barrier for electrons subtracts, is unchecked, as are the density, the permittivity and the bonds.", "properties": {}}, "caveats": ["By our own rule, a cell is partly crystallised if its cations' strongest Bragg peak is over half a perfect crystal's. Glassy ones have 0.15 to 0.4 of it, and some lie between.", "The hybrid's gaps of these glasses can miss those of real films by about 2 eV either way. Silica's is 9.9 eV against a measured 8.9 (Afanas'ev and Stesmans, 2000)."], "quench_ps": 14.7, "partly_crystallised": false, "density_g_cm3": 6.5, "optical_permittivity_zz": 5.207, "gap_ev": {"r2scan": 2.822, "hse06": 3.852, "dielectric_dependent_pbe0": 4.105, "dielectric_dependent_pbe0_with_vibrations": 4.02}, "cations": {"Hf": {"anions_around": 6.263, "median_bond_angstrom": 2.134}, "Ti": {"anions_around": 5.263, "median_bond_angstrom": 1.94}}, "largest_force_left_ev_angstrom": 0.042, "structure_from_learned_potential": {"lattice_angstrom": [[11.11, 0.0, 0.0], [0.0, 11.11, 0.0], [0.0, 0.0, 11.11]], "sites_fractional": [["Hf", 0.8191, 0.2801, 0.9888], ["O", 0.5026, 0.0251, 0.3249], ["O", 0.0428, 0.4429, 0.2214], ["Hf", 0.3442, 0.7494, 0.5669], ["O", 0.4319, 0.8969, 0.5121], ["O", 0.5918, 0.4296, 0.2584], ["O", 0.3751, 0.4937, 0.3249], ["Ti", 0.9583, 0.7804, 0.0378], ["O", 0.0134, 0.9099, 0.1117], ["O", 0.4596, 0.0015, 0.0688], ["O", 0.5063, 0.778, 0.977], ["O", 0.9018, 0.3405, 0.4199], ["O", 0.3277, 0.6469, 0.1305], ["N", 0.8345, 0.719, 0.1595], ["Ti", 0.8186, 0.9584, 0.5121], ["Hf", 0.5419, 0.5969, 0.3458], ["Ti", 0.421, 0.7909, 0.8306], ["O", 0.6453, 0.4548, 0.7179], ["Hf", 0.2202, 0.5293, 0.2303], ["Ti", 0.3966, 0.0965, 0.7494], ["O", 0.6725, 0.1995, 0.3153], ["Hf", 0.1461, 0.4429, 0.6453], ["Ti", 0.7566, 0.5407, 0.8158], ["Ti", 0.5576, 0.8824, 0.3978], ["O", 0.6651, 0.7414, 0.3843], ["O", 0.4336, 0.1176, 0.582], ["O", 0.53, 0.2264, 0.7735], ["Ti", 0.4329, 0.3369, 0.2278], ["N", 0.2906, 0.6871, 0.891], ["O", 0.0226, 0.2612, 0.6376], ["O", 0.2852, 0.8308, 0.7231], ["N", 0.8017, 0.4176, 0.1232], ["Hf", 0.605, 0.0839, 0.1671], ["Hf", 0.1508, 0.1903, 0.9015], ["O", 0.2121, 0.6279, 0.6213], ["Ti", 0.2983, 0.0289, 0.0571], ["O", 0.6192, 0.8888, 0.1732], ["N", 0.021, 0.1699, 0.2638], ["N", 0.2363, 0.0031, 0.9053], ["Ti", 0.3333, 0.5562, 0.982], ["Hf", 0.2768, 0.0183, 0.5009], ["O", 0.0003, 0.6052, 0.0429], ["Hf", 0.4871, 0.5071, 0.635], ["Hf", 0.426, 0.814, 0.1468], ["Ti", 0.095, 0.2721, 0.1654], ["Ti", 0.302, 0.3449, 0.4467], ["O", 0.2413, 0.1857, 0.4427], ["Hf", 0.0472, 0.2067, 0.4504], ["N", 0.3338, 0.4052, 0.5988], ["O", 0.2568, 0.3403, 0.2316], ["Ti", 0.1576, 0.7048, 0.7784], ["Ti", 0.6735, 0.286, 0.7175], ["Hf", 0.0598, 0.7357, 0.5029], ["O", 0.4906, 0.2225, 0.1278], ["Ti", 0.8338, 0.739, 0.335], ["O", 0.8761, 0.7977, 0.5233], ["O", 0.8048, 0.2088, 0.7949], ["O", 0.7396, 0.1365, 0.064], ["O", 0.2699, 0.9026, 0.1566], ["O", 0.8407, 0.9758, 0.6915], ["N", 0.6567, 0.9761, 0.5015], ["O", 0.2167, 0.8315, 0.4738], ["N", 0.1357, 0.3826, 0.4614], ["O", 0.6377, 0.3483, 0.9451], ["N", 0.6795, 0.2629, 0.5567], ["O", 0.4482, 0.4349, 0.0614], ["N", 0.0112, 0.2783, 0.0066], ["O", 0.0773, 0.5605, 0.7849], ["O", 0.4727, 0.6822, 0.7167], ["Ti", 0.0014, 0.4834, 0.4097], ["N", 0.0633, 0.8231, 0.6741], ["O", 0.5832, 0.6425, 0.1617], ["Ti", 0.9206, 0.1416, 0.6934], ["O", 0.0292, 0.0786, 0.8074], ["O", 0.3433, 0.2131, 0.8851], ["O", 0.4512, 0.2704, 0.3768], ["O", 0.9011, 0.1092, 0.5245], ["O", 0.1306, 0.6071, 0.3628], ["O", 0.8138, 0.6678, 0.7366], ["O", 0.0989, 0.0186, 0.4325], ["O", 0.6848, 0.6044, 0.9547], ["O", 0.8211, 0.8291, 0.942], ["O", 0.0031, 0.5574, 0.5561], ["O", 0.1502, 0.351, 0.8131], ["O", 0.8383, 0.9525, 0.3366], ["Hf", 0.0375, 0.4571, 0.9284], ["Hf", 0.5709, 0.1386, 0.4666], ["O", 0.4451, 0.7637, 0.3171], ["N", 0.236, 0.0649, 0.6709], ["O", 0.4463, 0.6222, 0.502], ["N", 0.8657, 0.4339, 0.8668], ["Hf", 0.7233, 0.3587, 0.393], ["O", 0.0421, 0.7883, 0.888], ["Hf", 0.6312, 0.4798, 0.0817], ["Hf", 0.004, 0.9748, 0.2803], ["Ti", 0.4671, 0.3246, 0.9122], ["Hf", 0.8977, 0.8202, 0.7597], ["N", 0.8561, 0.5697, 0.3421], ["O", 0.2059, 0.1681, 0.0804], ["O", 0.4646, 0.9579, 0.791], ["O", 0.2028, 0.4756, 0.033], ["Hf", 0.6861, 0.7668, 0.0551], ["O", 0.6129, 0.4843, 0.4802], ["O", 0.4199, 0.4612, 0.8391], ["Ti", 0.8995, 0.5418, 0.1747], ["Ti", 0.1563, 0.9579, 0.7658], ["O", 0.0025, 0.7939, 0.3364]]}, "structure_after_r2scan": {"lattice_angstrom": [[11.097, -0.214, 0.044], [-0.214, 11.055, -0.128], [0.044, -0.128, 11.204]], "sites_fractional": [["Hf", 0.8152, 0.2757, 0.9824], ["O", 0.4992, 0.0268, 0.3262], ["O", 0.042, 0.4386, 0.2199], ["Hf", 0.3441, 0.7516, 0.5738], ["O", 0.433, 0.8983, 0.5127], ["O", 0.5904, 0.4322, 0.2574], ["O", 0.3732, 0.4963, 0.3247], ["Ti", 0.959, 0.7753, 0.0415], ["O", 0.0202, 0.907, 0.1119], ["O", 0.4517, 0.9976, 0.0682], ["O", 0.5051, 0.775, 0.9794], ["O", 0.9037, 0.3342, 0.4157], ["O", 0.3268, 0.6475, 0.1306], ["N", 0.8346, 0.7134, 0.1622], ["Ti", 0.8175, 0.9525, 0.5103], ["Hf", 0.5396, 0.5992, 0.3462], ["Ti", 0.4232, 0.7962, 0.8343], ["O", 0.647, 0.462, 0.7185], ["Hf", 0.2204, 0.5279, 0.2298], ["Ti", 0.4044, 0.1015, 0.7432], ["O", 0.6722, 0.2079, 0.3106], ["Hf", 0.1435, 0.4392, 0.646], ["Ti", 0.7598, 0.5437, 0.8198], ["Ti", 0.5555, 0.8855, 0.3968], ["O", 0.6651, 0.7458, 0.3829], ["O", 0.4391, 0.1219, 0.5771], ["O", 0.5335, 0.2365, 0.7647], ["Ti", 0.4292, 0.3363, 0.2274], ["N", 0.2885, 0.6851, 0.8907], ["O", 0.0241, 0.2636, 0.6362], ["O", 0.2841, 0.8299, 0.7316], ["N", 0.801, 0.4151, 0.1191], ["Hf", 0.5979, 0.0861, 0.1658], ["Hf", 0.1509, 0.1891, 0.8995], ["O", 0.2069, 0.6301, 0.6216], ["Ti", 0.2893, 0.0265, 0.0617], ["O", 0.6157, 0.893, 0.1738], ["N", 0.0253, 0.1631, 0.2634], ["N", 0.2256, 0.9979, 0.9119], ["Ti", 0.3348, 0.5586, 0.9801], ["Hf", 0.2802, 0.0201, 0.5007], ["O", 0.0035, 0.6027, 0.0459], ["Hf", 0.4915, 0.5148, 0.6334], ["Hf", 0.4211, 0.8164, 0.1488], ["Ti", 0.0922, 0.2685, 0.1629], ["Ti", 0.3044, 0.3496, 0.4488], ["O", 0.2412, 0.1885, 0.4511], ["Hf", 0.0491, 0.2045, 0.4488], ["N", 0.3338, 0.4111, 0.6007], ["O", 0.2536, 0.3393, 0.2299], ["Ti", 0.1539, 0.7029, 0.7815], ["Ti", 0.6824, 0.2953, 0.7118], ["Hf", 0.0578, 0.7335, 0.5056], ["O", 0.4833, 0.219, 0.1314], ["Ti", 0.8333, 0.7321, 0.34], ["O", 0.8745, 0.7912, 0.5152], ["O", 0.8036, 0.2048, 0.7906], ["O", 0.7307, 0.1347, 0.058], ["O", 0.2648, 0.9024, 0.1652], ["O", 0.8385, 0.971, 0.6889], ["N", 0.6582, 0.9842, 0.496], ["O", 0.2169, 0.8322, 0.4832], ["N", 0.1375, 0.3843, 0.4593], ["O", 0.636, 0.3467, 0.9455], ["N", 0.6868, 0.2737, 0.5528], ["O", 0.4467, 0.4324, 0.0586], ["N", 0.0082, 0.2745, 0.0024], ["O", 0.0746, 0.5547, 0.7841], ["O", 0.4749, 0.6902, 0.718], ["Ti", 0.0047, 0.478, 0.4096], ["N", 0.0589, 0.8212, 0.6791], ["O", 0.5824, 0.6416, 0.1633], ["Ti", 0.9203, 0.1382, 0.6925], ["O", 0.0303, 0.0756, 0.8006], ["O", 0.3452, 0.2123, 0.8783], ["O", 0.4486, 0.274, 0.3753], ["O", 0.9047, 0.1032, 0.5254], ["O", 0.1305, 0.6061, 0.3618], ["O", 0.8184, 0.6721, 0.7396], ["O", 0.1025, 0.0163, 0.4325], ["O", 0.6862, 0.6036, 0.9584], ["O", 0.823, 0.8293, 0.9514], ["O", 0.9996, 0.553, 0.5548], ["O", 0.1522, 0.3498, 0.8141], ["O", 0.8445, 0.945, 0.3383], ["Hf", 0.0399, 0.4542, 0.9287], ["Hf", 0.5752, 0.1461, 0.4608], ["O", 0.4447, 0.7641, 0.315], ["N", 0.2449, 0.0629, 0.6733], ["O", 0.4476, 0.6289, 0.5043], ["N", 0.8641, 0.4328, 0.8639], ["Hf", 0.7286, 0.3723, 0.3878], ["O", 0.0412, 0.7841, 0.8907], ["Hf", 0.6304, 0.4784, 0.0826], ["Hf", 0.0108, 0.9651, 0.2824], ["Ti", 0.4677, 0.3302, 0.904], ["Hf", 0.8969, 0.8267, 0.7728], ["N", 0.8495, 0.5591, 0.3432], ["O", 0.2049, 0.1706, 0.0749], ["O", 0.466, 0.9634, 0.7911], ["O", 0.2034, 0.473, 0.0323], ["Hf", 0.6858, 0.7658, 0.0632], ["O", 0.6108, 0.4902, 0.4794], ["O", 0.4241, 0.4682, 0.8381], ["Ti", 0.9011, 0.5375, 0.1753], ["Ti", 0.1586, 0.9543, 0.7647], ["O", 0.006, 0.7867, 0.3369]]}, "run_times": ["r²SCAN and HSE06 on the channel's crystal in our DFT code (8 atoms): 26 s on 16 vCPUs (Intel Xeon).", "melt, quench and vibrations of the glass with PET-MAD, 6 runs (107 atoms): 1,925 to 3,617 s each on 4 vCPUs (AMD EPYC).", "r²SCAN relaxation of the glass in our DFT code, 6 runs (107 atoms): 217 to 420 s each on 16 vCPUs (AMD EPYC).", "levels of the glass in our DFT code, once with HSE06 and twice with dielectric-dependent PBE0, 6 runs (107 atoms): 442 to 1,060 s each on 16 vCPUs (AMD EPYC, Intel Xeon).", "melt and quench of the insulator on the channel with PET-MAD, 10 runs (221 atoms): 563 to 1,511 s each on 16 vCPUs (AMD EPYC, Intel Xeon).", "r²SCAN relaxation of the stack in our DFT code, 10 runs (221 atoms): 122 to 383 s each on 16 vCPUs (AMD EPYC, Intel Xeon)."]}